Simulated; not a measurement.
{"formula": "AuPCl4", "space_group": "P2_1/c", "property": "refractive index and optical absorption", "method": {"name": "r²SCAN+rVV10 by independent particles, moved to HSE06's gap, without excitons, local fields, phonons or spin–orbit coupling", "program": "dft", "known_error": "In our tests on three crystals of molecules or rare-gas atoms the refractive index was 6 to 9% too high, partly because their relaxed cells are denser than the measured ones."}, "notes": ["Local fields, which are strong in a molecule or a molecular ion, would lower the index most along its bonds, and can halve the birefringence. If p, d or f levels of Au form a band edge, spin–orbit coupling mixes them, which can shrink the spread between polarisations.", "The onsets rest on HSE06's gap, which is too narrow in such crystals, and leave out excitons, which lower a real edge and so take back much of that error, or reverse it. In our two tests, that gap lay 0.3 and 0.4 eV above the measured edge of absorption.", "The remaining notes are on the crystal's structure and ground state.", "In a crystal of molecules, the gap in r²SCAN+rVV10 was typically 35 to 45% narrower than by G₀W₀ in our tests.", "With spin–orbit coupling a gap in r²SCAN+rVV10 is usually too narrow, so it needn't be nearer the real one than the gap without."], "caution": "Some of these results are doubtful; see the notes after them.", "structure": {"cell": {"a": 7.231, "b": 14.439, "c": 5.997, "beta": 96.12}, "sites": [["Au", "4e", 0.0437, 0.2355, 0.0247], ["P", "4e", 0.2606, 0.1281, 0.031], ["Cl", "4e", 0.1772, 0.65, 0.9797], ["Cl", "4e", 0.1976, 0.0139, 0.8467], ["Cl", "4e", 0.3457, 0.0765, 0.3363], ["Cl", "4e", 0.4966, 0.1718, 0.9159]], "relaxed_in": "r²SCAN+rVV10", "starting_structure": "a measured one from the Crystallography Open Database"}, "values": {"refractive_index_at_long_wavelengths": 2.02, "electronic_permittivity": 4.09, "refractive_index_at_589_nm": 2.12, "refractive_index_at_589_nm_by_polarisation": {"perpendicular to the bc plane": 2.03, "along b": 2.06, "along c": 2.27}, "birefringence_at_long_wavelengths": 0.137, "birefringence_at_589_nm": 0.24, "abbe_number": 11, "onset_of_direct_absorption_at_1_per_μm_eV": 3.06, "onset_above_band_gap_eV": 0.07, "onset_of_direct_absorption_at_10_per_μm_eV": 3.12, "direct_absorption_at_589_nm_per_μm": 0, "efficiency_of_an_ideal_solar_cell_0.5_μm_thick_by_direct_absorption_percent": 3.8}, "ground_state": {"method": "r²SCAN+rVV10", "program": "dft", "energy_above_hull_meV_per_atom": 0, "magnetic_order": "none"}, "notes_on_the_results": {"notes": ["Every transition is moved up by 0.62 eV, which makes the least direct gap 3.06 eV, as in HSE06. The band gap in HSE06 is 2.99 eV, and without phonons nothing is absorbed between the two.", "The transition across r²SCAN+rVV10's least direct gap, at Γ, is allowed: its Kane energy 2|p|²/m is 2.43 eV, as a mean over polarisations.", "Some polarisation reaches 1 per μm at 3.06 eV, and at 3.48 eV all of them do, a spread of 0.41 eV. The first polarisation lies perpendicular to the ab plane and the last perpendicular to the bc plane, 86° apart.", "Up to 10 eV, the mean ε₂, smoothed by 0.1 eV, has peaks of 2.0 at 3.3 eV, 4.2 at 5.9 eV and 4.1 at 8.0 eV.", "Sunlight (AM1.5G) offers 1.9 mA/cm² above the band gap of 2.99 eV, of which a film 500 nm thick on a mirror, with no reflection at its front, absorbs 1.5 by direct transitions. With only the radiative loss of a perfect absorber with that gap, a film's efficiency would be 3.8%.", "Spin–orbit coupling, which is left out, narrows the least direct gap by 0.14 eV, and may move the onsets by as much."]}, "run_times": {"this_property": ["HSE06 single point with band energies (24 atoms, 16 k-points, bands at 7 k-points): 62 s on 32 vCPUs (Intel Xeon).", "r²SCAN+rVV10 single point with independent-particle optics (24 atoms, 30 k-points, 216 bands, k·p interpolation between the k-points): 23 s on 16 vCPUs (AMD EPYC).", "r²SCAN+rVV10 single point with independent-particle optics (24 atoms, 30 k-points, 1 k-point for the optics, 43 empty bands): 15 s on 16 vCPUs (AMD EPYC).", "Together these used 43 vCPU-minutes."]}}